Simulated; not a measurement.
{"formula": "TaPdCu4", "space_group": "F-43m", "property": "relaxed structure and formation energy", "method": {"name": "r²SCAN", "program": "dft", "known_error": "On alloys and other crystals with few anions or none in our tests, it missed measured formation enthalpies by 0.05 eV per atom and volumes by 1.5% on average. Its competing phases and elements may have used any of our builds. Put on one zero, their energies agreed within 0.13 meV per atom in nine of ten, but about one magnetic run in fifty ended in another state."}, "notes": ["A learned potential took the relaxation's first steps, and DFT finished it. No distortion of lower symmetry was looked for, except any that an order of spins or orbitals brings, so the crystal may be unstable against one.", "The values with spin–orbit coupling rest on a further run, with no atom moved. All the others leave it out.", "The hull is built from a list of measured and predicted phases of these elements, in the same method. Most of those were relaxed by a learned potential and then loosely by DFT, which in a few left the potential's cell as it was.", "In our tests the cohesive energies of 22 transition metals missed by 0.4 eV per atom on average, and a compound carries its elements' errors in proportion.", "The states at the Fermi level are averaged over about 0.1 eV.", "The formation energy is relative to bcc Ta, fcc Pd (ferromagnetic in r²SCAN, unlike the real metal; the moments lower that metal by about 10 meV per Pd atom) and fcc Cu.", "Our list of phases has no other structure of this formula, so none was compared."], "values": {"formation_energy_eV_per_atom": -0.104, "energy_above_hull_meV_per_atom": 21, "cohesive_energy_eV_per_atom": 4.71, "band_gap_eV": 0.0, "states_at_fermi_level_per_eV_per_atom": 0.65, "unenhanced_sommerfeld_coefficient_mJ_per_K2_per_mol_of_atoms": 1.53, "density_g_per_cm3": 11.72, "volume_Å3_per_atom": 12.79, "magnetic_order": "none", "formation_energy_with_spin_orbit_eV_per_atom": -0.103, "band_gap_with_spin_orbit_eV": 0.0, "states_at_fermi_level_with_spin_orbit_per_eV_per_atom": 0.66, "dimensions_of_bonding": 3, "is_polar": false, "nearest_neighbours_Å": {"Cu–Cu": 2.38, "Pd–Cu": 2.8, "Ta–Cu": 2.8}, "neighbours": {"Ta": "12 Cu at 2.80 Å and 4 Pd at 2.92 Å", "Pd": "12 Cu at 2.80 Å and 4 Ta at 2.92 Å", "Cu": "6 Cu (3 at 2.38 and 3 at 2.39 Å), 3 Pd at 2.80 Å and 3 Ta at 2.80 Å [icosahedron]"}, "lowest_mixture_of_other_formulas": [{"formula": "Cu", "share_of_atoms": 0.667}, {"formula": "TaPd", "space_group": "P4/nmm", "share_of_atoms": 0.333, "formation_energy_eV_per_atom": -0.374, "structure_is_from": "the Materials Project"}], "energy_above_that_mixture_meV_per_atom": 21}, "structure": {"cell": {"a": 6.746}, "sites": [["Ta", "4a", 0, 0, 0], ["Pd", "4c", 0.25, 0.25, 0.25], ["Cu", "16e", 0.6248, 0.6248, 0.6248]], "relaxed_in": "r²SCAN", "before_relaxation": {"source": "a calculated one from the Alexandria database", "space_group": "F-43m", "cell": {"a": 6.82}, "sites": [["Ta", "4a", 0, 0, 0], ["Pd", "4c", 0.25, 0.25, 0.25], ["Cu", "16e", 0.6249, 0.6249, 0.6249]]}}, "notes_on_the_results": {"notes": ["The relaxed crystal is itself among the listed phases, one from Alexandria.", "No lower state came from starting with parallel or opposed spins."]}, "run_times": {"relaxation_and_ground_state": ["The learned potential PET-MAD, first guess at the structure, which DFT may not use (6 atoms): 10 s on 4 vCPUs (AMD EPYC).", "r²SCAN single point, 9 runs: from 7 s (6 atoms, 5×5×5 k-mesh, spin-polarised) to 26 s (12 atoms, 256 k-points, spin-polarised, light settings) on 4 vCPUs, summing to 1.8 min.", "r²SCAN relaxation (6 atoms, 8×8×8 k-mesh, 5 steps): 10 s on 4 vCPUs (AMD EPYC).", "r²SCAN single point with band energies (6 atoms, 8×8×8 k-mesh, bands at 108 k-points): 11 s on 4 vCPUs (AMD EPYC).", "r²SCAN single point with density of states (6 atoms, 6×6×6 k-mesh, 12×12×12 k-mesh for the density of states): 8 s on 4 vCPUs (AMD EPYC).", "r²SCAN+SOC single point with density of states (6 atoms, 6×6×6 k-mesh, 12×12×12 k-mesh for the density of states): 8 s on 16 vCPUs (AMD EPYC).", "Together these used 12 vCPU-minutes."]}}